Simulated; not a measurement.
{"formula": "Hf4PtGa3", "space_group": "Pmm2", "property": "Bader charges", "method": {"name": "r²SCAN, with Bader's analysis of the density", "program": "our DFT code", "known_error": "In our tests on over 100 crystals, our DFT code's and VASP's mean charges of an element differed by 0.01 e in the median, and by about 0.3 e at most, in perchlorates, where our DFT code's match a calculation with all the electrons."}, "notes": ["Sites are numbered by element in the order of the structure's list, and are given only where an element's atoms differ by 0.05 e or more.", "A Bader charge is not an oxidation state: in a salt it's usually smaller, and in an alloy it also counts how the atoms share the space.", "Our own script averages the atoms' charges, and gives any maximum of the density on a bond between two like atoms of a non-metal or metalloid to those atoms.", "Electrons between the atoms, as in an electride, count as an atom's unless the density has a maximum there.", "The values leave out spin–orbit coupling."], "structure": {"cell": {"a": 3.827, "b": 3.837, "c": 10.171}, "sites": [["Hf", "1a", 0, 0, 0], ["Hf", "1b", 0, 0.5, 0.2881], ["Hf", "1c", 0.5, 0, 0.494], ["Hf", "1d", 0.5, 0.5, 0.7801], ["Pt", "1a", 0, 0, 0.7346], ["Ga", "1b", 0, 0.5, 0.5579], ["Ga", "1c", 0.5, 0, 0.2216], ["Ga", "1d", 0.5, 0.5, 0.0616]], "relaxed_in": "r²SCAN", "starting_structure": "a calculated one from the Alexandria database"}, "values": {"mean_charges_e": {"Hf": 1.51, "Pt": -2.19, "Ga": -1.28}, "charges_of_unlike_sites_e": {"Hf1": 1.53, "Hf2": 1.35, "Hf3": 1.39, "Hf4": 1.75, "Ga1": -1.13, "Ga2": -1.35, "Ga3": -1.36}, "mean_basin_volumes_Å3": {"Hf": 15.4, "Pt": 26.0, "Ga": 20.6}}, "ground_state": {"method": "r²SCAN", "program": "our DFT code", "energy_above_hull_meV_per_atom": 45, "magnetic_order": "none"}, "run_times": {"this_property": ["Our DFT code, r²SCAN single point with Bader charges (8 atoms, 616 k-points): 58 s on 4 vCPUs (Intel Xeon)."]}}